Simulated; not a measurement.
{"material": "amorphous Sn₇₂In₂₃Ga₅ oxide", "nominal_atomic_percent": {"Ga": 1.75, "In": 8.04, "O": 65.03, "Sn": 25.17}, "how_its_cells_were_made": "The learned potential PET-MAD-S 1.6 cooled 6 melts of about 101 atoms (starting temperature 3300 to 3800 K) at 72 to 250 K/ps, with its pressure corrected to DFT's, to 45% of their starting temperature, and then to 300 K in a few ps. VASP, in r²SCAN+rVV10 without spin, then relaxed each glass's atoms and volume at 0 K. Springs kept the hot anions from pairing. So fast a quench leaves more disorder than a real glass has, and the composition may really crystallise or unmix.", "cell": "Number 6 of 6. One cell's values scatter about the glass's.", "atoms_in_the_cell": {"Ga": 2, "In": 8, "O": 65, "Sn": 25}, "structure": {"method": "A learned potential's quench, last relaxed in r²SCAN+rVV10 by our DFT code.", "cubic_cell_side_angstrom": 10.971, "positions_angstrom": {"Ga": [[4.4, 6.45, 0.76], [10.45, 7.52, 9.39]], "In": [[3.51, 3.54, 10.06], [3.16, 10.06, 6.96], [2.16, 4.65, 2.91], [10.44, 3.81, 5.28], [7.53, 7.96, 0.65], [9.62, 10.59, 8.44], [9.91, 10.01, 0.8], [1.92, 0.39, 10.74]], "O": [[8.25, 2.74, 9.41], [6.16, 3.53, 0.05], [7.69, 5.68, 9.69], [10.28, 8.64, 7.88], [6.18, 9.34, 5.09], [1.03, 9.77, 0.73], [10.74, 3.0, 9.19], [7.7, 6.98, 6.81], [10.31, 8.31, 2.19], [10.67, 7.12, 5.16], [1.96, 5.51, 4.83], [1.41, 9.24, 6.16], [9.06, 4.27, 6.85], [6.32, 4.79, 7.34], [8.61, 6.37, 1.64], [9.43, 4.3, 0.06], [6.84, 1.58, 7.47], [6.16, 0.26, 10.4], [9.5, 2.18, 4.39], [4.95, 7.34, 7.38], [10.49, 5.96, 8.56], [0.68, 0.06, 9.04], [4.07, 2.03, 0.56], [3.55, 10.31, 4.9], [6.92, 3.28, 5.15], [10.4, 0.99, 6.91], [6.02, 1.54, 2.42], [6.81, 4.02, 2.55], [5.09, 10.47, 7.65], [9.28, 8.45, 10.44], [3.42, 0.21, 2.53], [3.78, 10.3, 10.86], [4.41, 6.39, 9.86], [6.4, 8.27, 9.74], [4.89, 2.85, 8.64], [2.13, 6.78, 7.04], [1.74, 8.66, 3.38], [3.21, 8.9, 8.74], [7.51, 0.44, 4.4], [3.8, 7.67, 4.64], [8.37, 7.98, 4.24], [6.17, 6.37, 1.02], [3.65, 4.73, 1.18], [0.49, 1.74, 0.87], [9.89, 9.85, 5.11], [3.26, 7.63, 1.54], [3.81, 3.69, 6.02], [0.75, 6.14, 2.34], [5.04, 1.35, 5.51], [1.28, 1.05, 4.07], [8.92, 2.3, 1.81], [10.03, 10.94, 2.7], [7.91, 9.71, 1.66], [0.94, 3.46, 6.7], [2.15, 0.91, 6.58], [0.5, 3.58, 3.38], [9.08, 5.1, 4.26], [5.36, 9.37, 2.1], [2.38, 1.98, 9.42], [2.58, 4.91, 8.75], [3.58, 3.04, 3.31], [1.19, 7.34, 10.31], [8.05, 9.9, 7.14], [9.18, 0.41, 10.35], [6.18, 5.96, 4.6]], "Sn": [[7.65, 2.31, 3.5], [1.69, 7.53, 5.11], [2.67, 6.97, 8.97], [9.74, 2.29, 10.85], [5.02, 9.65, 9.44], [3.71, 9.17, 3.2], [6.45, 2.03, 9.51], [5.61, 7.54, 5.52], [0.95, 1.84, 8.03], [6.55, 10.95, 6.21], [8.52, 9.89, 3.56], [3.36, 1.26, 4.33], [1.23, 7.92, 1.47], [9.19, 8.27, 6.23], [0.5, 10.94, 5.56], [5.03, 3.25, 1.86], [9.29, 4.47, 8.86], [6.26, 6.48, 8.58], [10.76, 1.82, 2.79], [5.03, 0.21, 1.25], [7.61, 5.13, 5.7], [5.52, 2.99, 6.66], [2.4, 4.8, 6.7], [7.61, 4.85, 0.8], [9.79, 6.7, 3.24]]}}, "density": {"method": "The volume that VASP's r²SCAN+rVV10 gave after the learned potential's quench.", "known_error": "It was 4% from the measured density (root mean square) in 45 oxide glasses and dense films.", "g_per_cm3": 6.37}, "thermal_conductivity": {"method": "Calculated by the harmonic theory of Allen and Feldman, in r²SCAN+rVV10 without spin, by our plane-wave PAW DFT code. That relaxed the cell's atoms again at its volume, to 0.003 eV/Å, and found its force constants by perturbation theory, at 500 eV and Γ. They were interpolated to 4×4×4 wavevectors, with the long-ranged forces of the Born charges. A mode's diffusivity sums its couplings to the others by the heat flux, and we gave that sum's delta function a Gaussian's standard deviation of 1.1 meV, which is four spacings of the lower half of the modes. The modes have Bose–Einstein statistics, and the structure is frozen at every temperature. Anharmonicity, the long free paths of sound waves, any electrons' heat and a film's interfaces are left out.", "known_error": "It usually reads low, and it failed its check on films. For about 55 bulk oxide glasses at room temperature, it gave a median 0.8 of the measured value, and 0.65 to 1.1 for eight in ten. About a quarter of those were measured as diffusivities, which we multiplied by our own heat capacities. For 19 oxide and nitride films the median was 0.8 too, but that range was 0.5 to 1.6, and it predicted the changes between one laboratory's films no better than assuming none. In–Zn and In–Ga–Zn oxides read 0.45 to 0.75, and no oxide of Hf or Zr could be checked. Other temperatures are nearly unchecked, and the cold values can be much lower still, as Si₃N₄'s was at 100 K.", "at_300_k_w_per_m_k": 0.736, "along_x_y_and_z_at_300_k_w_per_m_k": [0.719, 0.73, 0.76], "by_temperature_w_per_m_k": {"100 K": 0.401, "150 K": 0.531, "200 K": 0.624, "250 K": 0.689, "300 K": 0.736, "400 K": 0.794, "500 K": 0.825, "600 K": 0.844}}, "dielectric_response": {"method": "Perturbation theory in r²SCAN+rVV10 by our DFT code, on a shifted 2×2×2 mesh, with the ions' part from the harmonic modes at Γ. One soft mode can dominate that part in a cell.", "known_error": "These weren't themselves checked against measurements. In 356 oxide cells both constants were a median 2% above those of a method in VASP, whose static constant erred by about 25% against measured oxides. That one was 1.6 to 1.8 times too high for five of nine films with much La or Zr, and only 0.4 to 0.6 of the four highest measured constants, those of Nb₂O₅, SrTa₂O₆, LaLuO₃ and a bismuth borate.", "electronic_dielectric_constant": 4.21, "static_dielectric_constant": 13.8, "mean_born_charges_e": {"Ga": 2.88, "In": 3.32, "O": -2.05, "Sn": 4.05}}, "notes_on_the_results": {"remarks": ["1 of the 6 melts showed Bragg peaks at first, and ended amorphous only when cooled again, faster."]}, "run_times": ["r²SCAN+rVV10 relaxation, perturbation theory with a field and Allen–Feldman sums in our DFT code (100 atoms): 665 s on 16 vCPUs (AMD EPYC)."]}